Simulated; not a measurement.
{"material": "amorphous Al₀.₈Sc₀.₂O₁.₅ on 4H-SiC", "family": "amorphous insulators on GaN and silicon carbide", "design": {"channel": "4H-SiC", "host": "Al", "guest": "Sc", "share": 0.2, "nitrogen": 0}, "what": "one periodic stack of amorphous Al₀.₈Sc₀.₂O₁.₅ and 4H-SiC(0001), with two interfaces", "formula": "Al35Sc9C120H24O78Si120", "method": "Quenched from the melt with the learned potential PET-MAD, and partly relaxed in r²SCAN with the channel's inner planes held. The barriers use this stack's line-up, HSE06 edges for the channel, and dielectric-dependent PBE0 edges for the vibrating glass. The channel is two mirrored halves, whose backs are capped with hydrogen and face each other across a gap.", "check_against_measurements": {"summary": "Barriers for holes were compared with 18 photoemission values from three groups, mostly of simple oxides on GaN. A change of insulator within one group's values was 0.63 eV off, against 1.03 eV for predicting no change, but among the metal oxides alone it was hardly better than predicting no change. Barriers for electrons failed the same check (1.6 eV off, no better than no change), and oxynitrides, the interface's own dipole and the other properties are unchecked.", "properties": {"barrier for holes": {"bar": "missed, with an error in a change of 0.63 eV, where 0.5 was allowed and predicting no change gives 1.03", "least_change_taken_as_resolved": "0.65 eV"}}, "failed": {"barrier for electrons": "an error in a change of 1.63 eV, against a bar of 0.50 and 1.60 for predicting no change"}}, "caveats": ["The hybrid's gaps of these glasses can miss those of real films by about 2 eV either way. Silica's is 9.9 eV against a measured 8.9 (Afanas'ev and Stesmans, 2000), and MgO's barriers on GaN are 2.3 eV for holes and 0.1 for electrons, against a measured 1.2 and 2.8 (Supardan and colleagues, 2019)."], "caution": "Some of these results are doubtful; see the notes after them.", "against_photoemission": "This very pair wasn't compared. In the check's Al₂O₃ on 4H-SiC, the insulator's conduction edge over the channel's valence edge is 0.82 eV below one group's measured value, and the barrier for holes is 0.71 eV above one group's measured value. This design may miss by another amount.", "quench_ps": 13.8, "barriers_ev": {"electrons": 1.09, "holes": 2.755}, "r2scan_gap_at_one_k_point_ev": 2.417, "largest_force_left_ev_angstrom": 0.136, "structure_from_learned_potential": {"lattice_angstrom": [[9.228, 5.328, 0.0], [-9.228, 5.328, 0.0], [0.0, 0.0, 44.394]], "sites_fractional": [["Si", 0.001, 0.5062, 0.6134], ["Si", 0.1748, 0.8364, 0.6176], ["Si", 0.9997, 0.0055, 0.6192], ["Si", 0.1656, 0.3393, 0.6146], ["Si", 0.3349, 0.6691, 0.6166], ["Si", 0.3271, 0.1628, 0.6192], ["Si", 0.4946, 0.4992, 0.6166], ["Si", 0.6678, 0.8383, 0.6163], ["Si", 0.5017, 0.0098, 0.6188], ["Si", 0.6729, 0.3397, 0.6196], ["Si", 0.8343, 0.6687, 0.6165], ["Si", 0.8375, 0.1717, 0.618], ["C", 0.1695, 0.6706, 0.6018], ["C", 0.3348, 0.004, 0.6029], ["C", 0.1658, 0.1694, 0.6038], ["C", 0.3334, 0.503, 0.6015], ["C", 0.5009, 0.8397, 0.604], ["C", 0.4994, 0.3318, 0.6056], ["C", 0.6654, 0.6681, 0.6034], ["C", 0.8356, 0.0047, 0.6034], ["C", 0.671, 0.1721, 0.6045], ["C", 0.8326, 0.5034, 0.6019], ["C", 0.0038, 0.8386, 0.6052], ["C", 0.998, 0.336, 0.6018], ["Si", 0.1676, 0.6679, 0.5599], ["Si", 0.3337, 0.0009, 0.5607], ["Si", 0.1667, 0.1665, 0.5609], ["Si", 0.3336, 0.5007, 0.5598], ["Si", 0.4999, 0.8348, 0.561], ["Si", 0.4997, 0.3322, 0.5616], ["Si", 0.6662, 0.6667, 0.5606], ["Si", 0.834, 0.0012, 0.5607], ["Si", 0.6674, 0.1677, 0.5613], ["Si", 0.8325, 0.5001, 0.56], ["Si", 0.001, 0.8347, 0.5613], ["Si", 0.9989, 0.333, 0.5598], ["C", 0.1667, 0.5, 0.5465], ["C", 0.3333, 0.8333, 0.5465], ["C", 0.1667, 1.0, 0.5465], ["C", 0.3333, 0.3333, 0.5465], ["C", 0.5, 0.6667, 0.5465], ["C", 0.5, 0.1667, 0.5465], ["C", 0.6667, 0.5, 0.5465], ["C", 0.8333, 0.8333, 0.5465], ["C", 0.6667, 1.0, 0.5465], ["C", 0.8333, 0.3333, 0.5465], ["C", 0.0, 0.6667, 0.5465], ["C", 0.0, 0.1667, 0.5465], ["Si", 0.1667, 0.5, 0.5039], ["Si", 0.3333, 0.8333, 0.5039], ["Si", 0.1667, 1.0, 0.5039], ["Si", 0.3333, 0.3333, 0.5039], ["Si", 0.5, 0.6667, 0.5039], ["Si", 0.5, 0.1667, 0.5039], ["Si", 0.6667, 0.5, 0.5039], ["Si", 0.8333, 0.8333, 0.5039], ["Si", 0.6667, 1.0, 0.5039], ["Si", 0.8333, 0.3333, 0.5039], ["Si", 0.0, 0.6667, 0.5039], ["Si", 0.0, 0.1667, 0.5039], ["C", 0.1667, 0.6667, 0.4897], ["C", 0.3333, 0.0, 0.4897], ["C", 0.1667, 0.1667, 0.4897], ["C", 0.3333, 0.5, 0.4897], ["C", 0.5, 0.8333, 0.4897], ["C", 0.5, 0.3333, 0.4897], ["C", 0.6667, 0.6667, 0.4897], ["C", 0.8333, 0.0, 0.4897], ["C", 0.6667, 0.1667, 0.4897], ["C", 0.8333, 0.5, 0.4897], ["C", 0.0, 0.8333, 0.4897], ["C", 0.0, 0.3333, 0.4897], ["Si", 0.1667, 0.6667, 0.4471], ["Si", 0.3333, 0.0, 0.4471], ["Si", 0.1667, 0.1667, 0.4471], ["Si", 0.3333, 0.5, 0.4471], ["Si", 0.5, 0.8333, 0.4471], ["Si", 0.5, 0.3333, 0.4471], ["Si", 0.6667, 0.6667, 0.4471], ["Si", 0.8333, 0.0, 0.4471], ["Si", 0.6667, 0.1667, 0.4471], ["Si", 0.8333, 0.5, 0.4471], ["Si", 0.0, 0.8333, 0.4471], ["Si", 0.0, 0.3333, 0.4471], ["C", 1.0, 0.5, 0.4331], ["C", 0.1667, 0.8333, 0.4331], ["C", 0.0, 0.0, 0.4331], ["C", 0.1667, 0.3333, 0.4331], ["C", 0.3333, 0.6667, 0.4331], ["C", 0.3333, 0.1667, 0.4331], ["C", 0.5, 0.5, 0.4331], ["C", 0.6667, 0.8333, 0.4331], ["C", 0.5, 1.0, 0.4331], ["C", 0.6667, 0.3333, 0.4331], ["C", 0.8333, 0.6667, 0.4331], ["C", 0.8333, 0.1667, 0.4331], ["Si", 1.0, 0.5, 0.3904], ["Si", 0.1667, 0.8333, 0.3904], ["Si", 0.0, 0.0, 0.3904], ["Si", 0.1667, 0.3333, 0.3904], ["Si", 0.3333, 0.6667, 0.3904], ["Si", 0.3333, 0.1667, 0.3904], ["Si", 0.5, 0.5, 0.3904], ["Si", 0.6667, 0.8333, 0.3904], ["Si", 0.5, 1.0, 0.3904], ["Si", 0.6667, 0.3333, 0.3904], ["Si", 0.8333, 0.6667, 0.3904], ["Si", 0.8333, 0.1667, 0.3904], ["C", 0.1667, 0.6667, 0.3762], ["C", 0.3333, 0.0, 0.3762], ["C", 0.1667, 0.1667, 0.3762], ["C", 0.3333, 0.5, 0.3762], ["C", 0.5, 0.8333, 0.3762], ["C", 0.5, 0.3333, 0.3762], ["C", 0.6667, 0.6667, 0.3762], ["C", 0.8333, 0.0, 0.3762], ["C", 0.6667, 0.1667, 0.3762], ["C", 0.8333, 0.5, 0.3762], ["C", 0.0, 0.8333, 0.3762], ["C", 0.0, 0.3333, 0.3762], ["H", 0.1667, 0.6667, 0.3521], ["H", 0.3333, 0.0, 0.3521], ["H", 0.1667, 0.1667, 0.3521], ["H", 0.3333, 0.5, 0.3521], ["H", 0.5, 0.8333, 0.3521], ["H", 0.5, 0.3333, 0.3521], ["H", 0.6667, 0.6667, 0.3521], ["H", 0.8333, 0.0, 0.3521], ["H", 0.6667, 0.1667, 0.3521], ["H", 0.8333, 0.5, 0.3521], ["H", 0.0, 0.8333, 0.3521], ["H", 0.0, 0.3333, 0.3521], ["Si", 0.0007, 0.5072, 0.0012], ["Si", 0.1754, 0.8408, 0.999], ["Si", 0.0033, 0.0056, 0.9988], ["Si", 0.1743, 0.3373, 0.9968], ["Si", 0.3285, 0.6659, 0.999], ["Si", 0.3385, 0.1738, 0.9973], ["Si", 0.5011, 0.504, 0.0004], ["Si", 0.6693, 0.8344, 0.0001], ["Si", 0.506, 0.009, 0.9989], ["Si", 0.6724, 0.3424, 0.0017], ["Si", 0.834, 0.6697, 0.0], ["Si", 0.8338, 0.1696, 0.0006], ["C", 0.1681, 0.6718, 0.0151], ["C", 0.3391, 0.0082, 0.0129], ["C", 0.1707, 0.1704, 0.0129], ["C", 0.3348, 0.5028, 0.0139], ["C", 0.5011, 0.8367, 0.012], ["C", 0.5021, 0.3378, 0.0138], ["C", 0.6675, 0.6695, 0.0145], ["C", 0.8344, 0.0028, 0.0141], ["C", 0.6701, 0.1725, 0.0147], ["C", 0.8357, 0.5062, 0.0157], ["C", 0.004, 0.8377, 0.0125], ["C", 0.0041, 0.337, 0.0119], ["Si", 0.1669, 0.6677, 0.0569], ["Si", 0.3342, 0.0017, 0.056], ["Si", 0.1676, 0.1674, 0.0558], ["Si", 0.3332, 0.5002, 0.0563], ["Si", 0.4999, 0.8338, 0.0559], ["Si", 0.4996, 0.3337, 0.0565], ["Si", 0.6665, 0.667, 0.0569], ["Si", 0.8336, 0.0004, 0.0567], ["Si", 0.667, 0.1672, 0.057], ["Si", 0.8339, 0.5014, 0.0574], ["Si", 0.001, 0.8341, 0.0559], ["Si", 0.0014, 0.3338, 0.0559], ["C", 0.1667, 0.5, 0.0708], ["C", 0.3333, 0.8333, 0.0708], ["C", 0.1667, 1.0, 0.0708], ["C", 0.3333, 0.3333, 0.0708], ["C", 0.5, 0.6667, 0.0708], ["C", 0.5, 0.1667, 0.0708], ["C", 0.6667, 0.5, 0.0708], ["C", 0.8333, 0.8333, 0.0708], ["C", 0.6667, 1.0, 0.0708], ["C", 0.8333, 0.3333, 0.0708], ["C", 0.0, 0.6667, 0.0708], ["C", 0.0, 0.1667, 0.0708], ["Si", 0.1667, 0.5, 0.1134], ["Si", 0.3333, 0.8333, 0.1134], ["Si", 0.1667, 1.0, 0.1134], ["Si", 0.3333, 0.3333, 0.1134], ["Si", 0.5, 0.6667, 0.1134], ["Si", 0.5, 0.1667, 0.1134], ["Si", 0.6667, 0.5, 0.1134], ["Si", 0.8333, 0.8333, 0.1134], ["Si", 0.6667, 1.0, 0.1134], ["Si", 0.8333, 0.3333, 0.1134], ["Si", 0.0, 0.6667, 0.1134], ["Si", 0.0, 0.1667, 0.1134], ["C", 0.1667, 0.6667, 0.1276], ["C", 0.3333, 0.0, 0.1276], ["C", 0.1667, 0.1667, 0.1276], ["C", 0.3333, 0.5, 0.1276], ["C", 0.5, 0.8333, 0.1276], ["C", 0.5, 0.3333, 0.1276], ["C", 0.6667, 0.6667, 0.1276], ["C", 0.8333, 0.0, 0.1276], ["C", 0.6667, 0.1667, 0.1276], ["C", 0.8333, 0.5, 0.1276], ["C", 0.0, 0.8333, 0.1276], ["C", 0.0, 0.3333, 0.1276], ["Si", 0.1667, 0.6667, 0.1702], ["Si", 0.3333, 0.0, 0.1702], ["Si", 0.1667, 0.1667, 0.1702], ["Si", 0.3333, 0.5, 0.1702], ["Si", 0.5, 0.8333, 0.1702], ["Si", 0.5, 0.3333, 0.1702], ["Si", 0.6667, 0.6667, 0.1702], ["Si", 0.8333, 0.0, 0.1702], ["Si", 0.6667, 0.1667, 0.1702], ["Si", 0.8333, 0.5, 0.1702], ["Si", 0.0, 0.8333, 0.1702], ["Si", 0.0, 0.3333, 0.1702], ["C", 1.0, 0.5, 0.1842], ["C", 0.1667, 0.8333, 0.1842], ["C", 0.0, 0.0, 0.1842], ["C", 0.1667, 0.3333, 0.1842], ["C", 0.3333, 0.6667, 0.1842], ["C", 0.3333, 0.1667, 0.1842], ["C", 0.5, 0.5, 0.1842], ["C", 0.6667, 0.8333, 0.1842], ["C", 0.5, 1.0, 0.1842], ["C", 0.6667, 0.3333, 0.1842], ["C", 0.8333, 0.6667, 0.1842], ["C", 0.8333, 0.1667, 0.1842], ["Si", 1.0, 0.5, 0.2269], ["Si", 0.1667, 0.8333, 0.2269], ["Si", 0.0, 0.0, 0.2269], ["Si", 0.1667, 0.3333, 0.2269], ["Si", 0.3333, 0.6667, 0.2269], ["Si", 0.3333, 0.1667, 0.2269], ["Si", 0.5, 0.5, 0.2269], ["Si", 0.6667, 0.8333, 0.2269], ["Si", 0.5, 1.0, 0.2269], ["Si", 0.6667, 0.3333, 0.2269], ["Si", 0.8333, 0.6667, 0.2269], ["Si", 0.8333, 0.1667, 0.2269], ["C", 0.1667, 0.6667, 0.2411], ["C", 0.3333, 0.0, 0.2411], ["C", 0.1667, 0.1667, 0.2411], ["C", 0.3333, 0.5, 0.2411], ["C", 0.5, 0.8333, 0.2411], ["C", 0.5, 0.3333, 0.2411], ["C", 0.6667, 0.6667, 0.2411], ["C", 0.8333, 0.0, 0.2411], ["C", 0.6667, 0.1667, 0.2411], ["C", 0.8333, 0.5, 0.2411], ["C", 0.0, 0.8333, 0.2411], ["C", 0.0, 0.3333, 0.2411], ["H", 0.1667, 0.6667, 0.2652], ["H", 0.3333, 0.0, 0.2652], ["H", 0.1667, 0.1667, 0.2652], ["H", 0.3333, 0.5, 0.2652], ["H", 0.5, 0.8333, 0.2652], ["H", 0.5, 0.3333, 0.2652], ["H", 0.6667, 0.6667, 0.2652], ["H", 0.8333, 0.0, 0.2652], ["H", 0.6667, 0.1667, 0.2652], ["H", 0.8333, 0.5, 0.2652], ["H", 0.0, 0.8333, 0.2652], ["H", 0.0, 0.3333, 0.2652], ["O", 0.3116, 0.4179, 0.8104], ["O", 0.0016, 0.5108, 0.6505], ["Al", 0.5749, 0.4734, 0.8873], ["O", 0.2727, 0.1539, 0.846], ["O", 0.0392, 0.6699, 0.6966], ["Sc", 0.7157, 0.4785, 0.8254], ["Al", 0.6675, 0.1946, 0.7778], ["O", 0.9389, 0.0252, 0.8214], ["O", 0.2327, 0.2922, 0.6986], ["O", 0.4581, 0.022, 0.8318], ["Al", 0.7122, 0.2829, 0.8874], ["O", 0.4241, 0.6745, 0.7561], ["O", 0.5398, 0.6797, 0.9113], ["O", 0.8284, 0.7233, 0.8081], ["Al", 0.2068, 0.685, 0.6794], ["Al", 0.1275, 0.7635, 0.8917], ["Al", 0.8843, 0.9281, 0.7326], ["Al", 0.2745, 0.2743, 0.7853], ["O", 0.8118, 0.1504, 0.9625], ["O", 0.2922, 0.1272, 0.6561], ["O", 0.1567, 0.3539, 0.6511], ["O", 0.8246, 0.3604, 0.9183], ["O", 0.5852, 0.5638, 0.8533], ["O", 0.3884, 0.3692, 0.9014], ["O", 0.8848, 0.3826, 0.6973], ["O", 0.5697, 0.1686, 0.9118], ["Al", 0.1526, 0.6689, 0.9459], ["O", 0.4716, 0.5872, 0.703], ["Al", 0.9182, 0.098, 0.7884], ["O", 0.0455, 0.362, 0.7455], ["O", 0.6501, 0.6142, 0.7577], ["O", 0.1851, 0.9849, 0.7055], ["Sc", 0.3552, 0.0457, 0.7479], ["O", 0.3318, 0.3789, 0.7519], ["Al", 0.3429, 0.9981, 0.679], ["O", 0.9929, 0.0199, 0.6569], ["Sc", 0.0816, 0.6954, 0.7916], ["O", 0.6936, 0.3532, 0.965], ["O", 0.6842, 0.8465, 0.653], ["Sc", 0.6637, 0.2024, 0.6944], ["O", 0.6747, 0.0219, 0.7026], ["Al", 0.0945, 0.8088, 0.7229], ["O", 0.4614, 0.128, 0.7082], ["Al", 0.9736, 0.8801, 0.8262], ["Al", 0.185, 0.5861, 0.8445], ["Al", 0.6453, 0.6561, 0.9405], ["O", 0.136, 0.8919, 0.813], ["O", 0.1983, 0.8335, 0.7558], ["O", 0.5437, 0.7028, 0.807], ["O", 0.3366, 0.1479, 0.7855], ["Al", 0.7048, 0.7537, 0.7864], ["O", 0.2002, 0.3408, 0.9605], ["O", 0.8586, 0.1798, 0.6565], ["Sc", 0.8737, 0.0282, 0.8697], ["Al", 0.8974, 0.3223, 0.8305], ["O", 0.9252, 0.5595, 0.7564], ["O", 0.761, 0.1893, 0.859], ["O", 0.2981, 0.6518, 0.9634], ["Al", 0.1454, 0.1103, 0.6841], ["O", 0.8096, 0.0026, 0.9094], ["O", 0.2216, 0.9581, 0.897], ["O", 0.079, 0.3905, 0.8461], ["O", 0.0916, 0.1687, 0.7708], ["Al", 0.8404, 0.5263, 0.9373], ["Sc", 0.2519, 0.3389, 0.8593], ["Al", 0.1524, 0.0481, 0.8762], ["Al", 0.316, 0.4752, 0.6782], ["O", 0.5007, 0.0384, 0.655], ["O", 0.5003, 0.5054, 0.9623], ["O", 0.3286, 0.658, 0.6531], ["O", 0.9803, 0.8981, 0.8656], ["O", 0.8087, 0.6531, 0.9635], ["O", 0.4912, 0.9223, 0.8905], ["Sc", 0.5054, 0.8749, 0.729], ["Al", 0.4698, 0.5503, 0.7406], ["O", 0.8278, 0.6536, 0.6533], ["O", 0.5281, 0.0386, 0.962], ["O", 0.9379, 0.8004, 0.74], ["O", 0.5211, 0.0201, 0.7622], ["O", 0.2267, 0.6338, 0.8053], ["Sc", 0.3903, 0.9853, 0.9241], ["Al", 0.3497, 0.3451, 0.9421], ["O", 0.1751, 0.5096, 0.6937], ["O", 0.7023, 0.3576, 0.6562], ["O", 0.9877, 0.0126, 0.9625], ["O", 0.2656, 0.738, 0.9126], ["Al", 0.1357, 0.2744, 0.734], ["O", 0.6573, 0.893, 0.8512], ["Al", 0.8348, 0.0038, 0.9468], ["O", 0.4752, 0.5005, 0.6531], ["Al", 0.0185, 0.3754, 0.6729], ["O", 0.0946, 0.1763, 0.8812], ["O", 0.1253, 0.6983, 0.8566], ["O", 0.6346, 0.3126, 0.7994], ["Al", 0.3182, 0.051, 0.8206], ["O", 0.6567, 0.3836, 0.8669], ["O", 0.3517, 0.1938, 0.96], ["Al", 0.6906, 0.2101, 0.944], ["Al", 0.9147, 0.4033, 0.7378], ["O", 0.8293, 0.1984, 0.7976], ["O", 0.6976, 0.5499, 0.9168], ["O", 0.9923, 0.0928, 0.7132], ["Al", 0.8006, 0.9949, 0.679], ["O", 0.7975, 0.9308, 0.7673], ["O", 0.6886, 0.83, 0.9623], ["O", 0.2082, 0.8355, 0.6538], ["O", 0.9938, 0.5271, 0.9647], ["Al", 0.361, 0.5964, 0.7927], ["Al", 0.8645, 0.5313, 0.6774], ["Al", 0.8033, 0.6104, 0.741], ["O", 0.7324, 0.2696, 0.7422], ["Al", 0.5755, 0.0044, 0.8561], ["O", 0.201, 0.8437, 0.9624], ["Al", 0.549, 0.7028, 0.8471], ["Al", 0.4223, 0.7365, 0.899], ["O", 0.3623, 0.6321, 0.8618], ["Sc", 0.6591, 0.6565, 0.6793], ["O", 0.9091, 0.4889, 0.8212], ["O", 0.7626, 0.84, 0.7039], ["O", 0.0059, 0.6596, 0.9192], ["O", 0.3382, 0.8397, 0.7024], ["O", 0.7415, 0.5446, 0.705]]}, "structure_after_r2scan": {"lattice_angstrom": [[9.228, 5.328, 0.0], [-9.228, 5.328, 0.0], [0.0, 0.0, 44.394]], "sites_fractional": [["Si", 0.0006, 0.5025, 0.6138], ["Si", 0.173, 0.8323, 0.6181], ["Si", 0.9999, 0.002, 0.6178], ["Si", 0.1654, 0.3344, 0.6146], ["Si", 0.3334, 0.6662, 0.6174], ["Si", 0.3245, 0.158, 0.62], ["Si", 0.4921, 0.4949, 0.6162], ["Si", 0.6686, 0.8334, 0.6181], ["Si", 0.5002, 0.0058, 0.6192], ["Si", 0.6715, 0.3353, 0.6197], ["Si", 0.8324, 0.6641, 0.6176], ["Si", 0.8369, 0.1689, 0.617], ["C", 0.1683, 0.6673, 0.6021], ["C", 0.3334, 0.0004, 0.6033], ["C", 0.1662, 0.1666, 0.6033], ["C", 0.3315, 0.5001, 0.6016], ["C", 0.5019, 0.8365, 0.6051], ["C", 0.4979, 0.3279, 0.6059], ["C", 0.6645, 0.6646, 0.604], ["C", 0.8333, 0.0003, 0.6034], ["C", 0.6694, 0.1684, 0.6045], ["C", 0.8323, 0.5002, 0.6024], ["C", 0.002, 0.8337, 0.6053], ["C", 0.9988, 0.3336, 0.6019], ["Si", 0.1674, 0.6674, 0.5602], ["Si", 0.3334, 0.0003, 0.561], ["Si", 0.1671, 0.1663, 0.5607], ["Si", 0.333, 0.5002, 0.5599], ["Si", 0.5004, 0.8343, 0.5615], ["Si", 0.4993, 0.3312, 0.5617], ["Si", 0.6662, 0.6663, 0.5609], ["Si", 0.833, 0.0, 0.5607], ["Si", 0.667, 0.1669, 0.5613], ["Si", 0.8324, 0.4998, 0.5603], ["Si", 0.0007, 0.8334, 0.5614], ["Si", 0.9993, 0.3329, 0.5597], ["C", 0.1667, 0.5, 0.5465], ["C", 0.3333, 0.8333, 0.5465], ["C", 0.1667, 1.0, 0.5465], ["C", 0.3333, 0.3333, 0.5465], ["C", 0.5, 0.6667, 0.5465], ["C", 0.5, 0.1667, 0.5465], ["C", 0.6667, 0.5, 0.5465], ["C", 0.8333, 0.8333, 0.5465], ["C", 0.6667, 1.0, 0.5465], ["C", 0.8333, 0.3333, 0.5465], ["C", 0.0, 0.6667, 0.5465], ["C", 0.0, 0.1667, 0.5465], ["Si", 0.1667, 0.5, 0.5039], ["Si", 0.3333, 0.8333, 0.5039], ["Si", 0.1667, 1.0, 0.5039], ["Si", 0.3333, 0.3333, 0.5039], ["Si", 0.5, 0.6667, 0.5039], ["Si", 0.5, 0.1667, 0.5039], ["Si", 0.6667, 0.5, 0.5039], ["Si", 0.8333, 0.8333, 0.5039], ["Si", 0.6667, 1.0, 0.5039], ["Si", 0.8333, 0.3333, 0.5039], ["Si", 0.0, 0.6667, 0.5039], ["Si", 0.0, 0.1667, 0.5039], ["C", 0.1667, 0.6667, 0.4897], ["C", 0.3333, 0.0, 0.4897], ["C", 0.1667, 0.1667, 0.4897], ["C", 0.3333, 0.5, 0.4897], ["C", 0.5, 0.8333, 0.4897], ["C", 0.5, 0.3333, 0.4897], ["C", 0.6667, 0.6667, 0.4897], ["C", 0.8333, 0.0, 0.4897], ["C", 0.6667, 0.1667, 0.4897], ["C", 0.8333, 0.5, 0.4897], ["C", 0.0, 0.8333, 0.4897], ["C", 0.0, 0.3333, 0.4897], ["Si", 0.1667, 0.6667, 0.4471], ["Si", 0.3333, 0.0, 0.4471], ["Si", 0.1667, 0.1667, 0.4471], ["Si", 0.3333, 0.5, 0.4471], ["Si", 0.5, 0.8333, 0.4471], ["Si", 0.5, 0.3333, 0.4471], ["Si", 0.6667, 0.6667, 0.4471], ["Si", 0.8333, 0.0, 0.4471], ["Si", 0.6667, 0.1667, 0.4471], ["Si", 0.8333, 0.5, 0.4471], ["Si", 0.0, 0.8333, 0.4471], ["Si", 0.0, 0.3333, 0.4471], ["C", 1.0, 0.5, 0.4331], ["C", 0.1667, 0.8333, 0.4331], ["C", 0.0, 0.0, 0.4331], ["C", 0.1667, 0.3333, 0.4331], ["C", 0.3333, 0.6667, 0.4331], ["C", 0.3333, 0.1667, 0.4331], ["C", 0.5, 0.5, 0.4331], ["C", 0.6667, 0.8333, 0.4331], ["C", 0.5, 1.0, 0.4331], ["C", 0.6667, 0.3333, 0.4331], ["C", 0.8333, 0.6667, 0.4331], ["C", 0.8333, 0.1667, 0.4331], ["Si", 1.0, 0.5, 0.3904], ["Si", 0.1667, 0.8333, 0.3904], ["Si", 0.0, 0.0, 0.3904], ["Si", 0.1667, 0.3333, 0.3904], ["Si", 0.3333, 0.6667, 0.3904], ["Si", 0.3333, 0.1667, 0.3904], ["Si", 0.5, 0.5, 0.3904], ["Si", 0.6667, 0.8333, 0.3904], ["Si", 0.5, 1.0, 0.3904], ["Si", 0.6667, 0.3333, 0.3904], ["Si", 0.8333, 0.6667, 0.3904], ["Si", 0.8333, 0.1667, 0.3904], ["C", 0.1667, 0.6667, 0.3762], ["C", 0.3333, 0.0, 0.3762], ["C", 0.1667, 0.1667, 0.3762], ["C", 0.3333, 0.5, 0.3762], ["C", 0.5, 0.8333, 0.3762], ["C", 0.5, 0.3333, 0.3762], ["C", 0.6667, 0.6667, 0.3762], ["C", 0.8333, 0.0, 0.3762], ["C", 0.6667, 0.1667, 0.3762], ["C", 0.8333, 0.5, 0.3762], ["C", 0.0, 0.8333, 0.3762], ["C", 0.0, 0.3333, 0.3762], ["H", 0.1667, 0.6667, 0.3521], ["H", 0.3333, 0.0, 0.3521], ["H", 0.1667, 0.1667, 0.3521], ["H", 0.3333, 0.5, 0.3521], ["H", 0.5, 0.8333, 0.3521], ["H", 0.5, 0.3333, 0.3521], ["H", 0.6667, 0.6667, 0.3521], ["H", 0.8333, 0.0, 0.3521], ["H", 0.6667, 0.1667, 0.3521], ["H", 0.8333, 0.5, 0.3521], ["H", 0.0, 0.8333, 0.3521], ["H", 0.0, 0.3333, 0.3521], ["Si", 0.9972, 0.5009, 0.0016], ["Si", 0.172, 0.8347, 0.9988], ["Si", 0.0006, 0.0012, 0.9988], ["Si", 0.1714, 0.3329, 0.9973], ["Si", 0.3263, 0.661, 0.9995], ["Si", 0.335, 0.1684, 0.998], ["Si", 0.4982, 0.4986, 0.0009], ["Si", 0.6663, 0.8287, 0.0003], ["Si", 0.502, 0.0026, 0.9994], ["Si", 0.6692, 0.3366, 0.0018], ["Si", 0.8309, 0.6643, 0.9999], ["Si", 0.8305, 0.1637, 0.0007], ["C", 0.1651, 0.6668, 0.0151], ["C", 0.3354, 0.0024, 0.013], ["C", 0.1676, 0.166, 0.0131], ["C", 0.3327, 0.4987, 0.0141], ["C", 0.4988, 0.8318, 0.0122], ["C", 0.5001, 0.3332, 0.014], ["C", 0.6652, 0.6646, 0.0146], ["C", 0.8319, 0.9981, 0.0142], ["C", 0.6671, 0.1674, 0.0148], ["C", 0.8329, 0.5014, 0.0157], ["C", 0.0014, 0.8332, 0.0121], ["C", 0.0011, 0.332, 0.0121], ["Si", 0.1663, 0.6669, 0.0569], ["Si", 0.3334, 0.0006, 0.0561], ["Si", 0.167, 0.1666, 0.0559], ["Si", 0.3328, 0.4994, 0.0564], ["Si", 0.4996, 0.8329, 0.0559], ["Si", 0.4995, 0.333, 0.0566], ["Si", 0.6661, 0.6661, 0.0569], ["Si", 0.833, 0.9996, 0.0567], ["Si", 0.6666, 0.1666, 0.057], ["Si", 0.8333, 0.5007, 0.0574], ["Si", 0.0006, 0.8332, 0.0558], ["Si", 0.0008, 0.3328, 0.056], ["C", 0.1667, 0.5, 0.0708], ["C", 0.3333, 0.8333, 0.0708], ["C", 0.1667, 1.0, 0.0708], ["C", 0.3333, 0.3333, 0.0708], ["C", 0.5, 0.6667, 0.0708], ["C", 0.5, 0.1667, 0.0708], ["C", 0.6667, 0.5, 0.0708], ["C", 0.8333, 0.8333, 0.0708], ["C", 0.6667, 1.0, 0.0708], ["C", 0.8333, 0.3333, 0.0708], ["C", 0.0, 0.6667, 0.0708], ["C", 0.0, 0.1667, 0.0708], ["Si", 0.1667, 0.5, 0.1134], ["Si", 0.3333, 0.8333, 0.1134], ["Si", 0.1667, 1.0, 0.1134], ["Si", 0.3333, 0.3333, 0.1134], ["Si", 0.5, 0.6667, 0.1134], ["Si", 0.5, 0.1667, 0.1134], ["Si", 0.6667, 0.5, 0.1134], ["Si", 0.8333, 0.8333, 0.1134], ["Si", 0.6667, 1.0, 0.1134], ["Si", 0.8333, 0.3333, 0.1134], ["Si", 0.0, 0.6667, 0.1134], ["Si", 0.0, 0.1667, 0.1134], ["C", 0.1667, 0.6667, 0.1276], ["C", 0.3333, 0.0, 0.1276], ["C", 0.1667, 0.1667, 0.1276], ["C", 0.3333, 0.5, 0.1276], ["C", 0.5, 0.8333, 0.1276], ["C", 0.5, 0.3333, 0.1276], ["C", 0.6667, 0.6667, 0.1276], ["C", 0.8333, 0.0, 0.1276], ["C", 0.6667, 0.1667, 0.1276], ["C", 0.8333, 0.5, 0.1276], ["C", 0.0, 0.8333, 0.1276], ["C", 0.0, 0.3333, 0.1276], ["Si", 0.1667, 0.6667, 0.1702], ["Si", 0.3333, 0.0, 0.1702], ["Si", 0.1667, 0.1667, 0.1702], ["Si", 0.3333, 0.5, 0.1702], ["Si", 0.5, 0.8333, 0.1702], ["Si", 0.5, 0.3333, 0.1702], ["Si", 0.6667, 0.6667, 0.1702], ["Si", 0.8333, 0.0, 0.1702], ["Si", 0.6667, 0.1667, 0.1702], ["Si", 0.8333, 0.5, 0.1702], ["Si", 0.0, 0.8333, 0.1702], ["Si", 0.0, 0.3333, 0.1702], ["C", 1.0, 0.5, 0.1842], ["C", 0.1667, 0.8333, 0.1842], ["C", 0.0, 0.0, 0.1842], ["C", 0.1667, 0.3333, 0.1842], ["C", 0.3333, 0.6667, 0.1842], ["C", 0.3333, 0.1667, 0.1842], ["C", 0.5, 0.5, 0.1842], ["C", 0.6667, 0.8333, 0.1842], ["C", 0.5, 1.0, 0.1842], ["C", 0.6667, 0.3333, 0.1842], ["C", 0.8333, 0.6667, 0.1842], ["C", 0.8333, 0.1667, 0.1842], ["Si", 1.0, 0.5, 0.2269], ["Si", 0.1667, 0.8333, 0.2269], ["Si", 0.0, 0.0, 0.2269], ["Si", 0.1667, 0.3333, 0.2269], ["Si", 0.3333, 0.6667, 0.2269], ["Si", 0.3333, 0.1667, 0.2269], ["Si", 0.5, 0.5, 0.2269], ["Si", 0.6667, 0.8333, 0.2269], ["Si", 0.5, 1.0, 0.2269], ["Si", 0.6667, 0.3333, 0.2269], ["Si", 0.8333, 0.6667, 0.2269], ["Si", 0.8333, 0.1667, 0.2269], ["C", 0.1667, 0.6667, 0.2411], ["C", 0.3333, 0.0, 0.2411], ["C", 0.1667, 0.1667, 0.2411], ["C", 0.3333, 0.5, 0.2411], ["C", 0.5, 0.8333, 0.2411], ["C", 0.5, 0.3333, 0.2411], ["C", 0.6667, 0.6667, 0.2411], ["C", 0.8333, 0.0, 0.2411], ["C", 0.6667, 0.1667, 0.2411], ["C", 0.8333, 0.5, 0.2411], ["C", 0.0, 0.8333, 0.2411], ["C", 0.0, 0.3333, 0.2411], ["H", 0.1667, 0.6667, 0.2652], ["H", 0.3333, 0.0, 0.2652], ["H", 0.1667, 0.1667, 0.2652], ["H", 0.3333, 0.5, 0.2652], ["H", 0.5, 0.8333, 0.2652], ["H", 0.5, 0.3333, 0.2652], ["H", 0.6667, 0.6667, 0.2652], ["H", 0.8333, 0.0, 0.2652], ["H", 0.6667, 0.1667, 0.2652], ["H", 0.8333, 0.5, 0.2652], ["H", 0.0, 0.8333, 0.2652], ["H", 0.0, 0.3333, 0.2652], ["O", 0.2957, 0.3817, 0.8155], ["O", 0.9991, 0.501, 0.6511], ["Al", 0.5679, 0.4528, 0.8878], ["O", 0.2614, 0.1244, 0.8472], ["O", 0.0346, 0.6539, 0.6972], ["Sc", 0.7059, 0.4538, 0.8259], ["Al", 0.6588, 0.1723, 0.7779], ["O", 0.9429, 0.0092, 0.8215], ["O", 0.1897, 0.2554, 0.7034], ["O", 0.4481, 0.9952, 0.8315], ["Al", 0.7033, 0.2588, 0.8874], ["O", 0.4209, 0.6722, 0.7552], ["O", 0.536, 0.6624, 0.9117], ["O", 0.8209, 0.7024, 0.8101], ["Al", 0.2063, 0.6758, 0.6805], ["Al", 0.1205, 0.7359, 0.8909], ["Al", 0.8249, 0.877, 0.7317], ["Al", 0.2662, 0.252, 0.7881], ["O", 0.8049, 0.1396, 0.9628], ["O", 0.2858, 0.1207, 0.657], ["O", 0.1546, 0.3403, 0.6517], ["O", 0.8144, 0.3415, 0.9183], ["O", 0.5823, 0.5439, 0.8539], ["O", 0.381, 0.3522, 0.9021], ["O", 0.8813, 0.3686, 0.698], ["O", 0.5607, 0.1448, 0.9118], ["Al", 0.1465, 0.6552, 0.9463], ["O", 0.4485, 0.5061, 0.7044], ["Al", 0.9129, 0.0754, 0.7885], ["O", 0.0423, 0.3663, 0.7491], ["O", 0.6424, 0.5851, 0.7616], ["O", 0.1731, 0.966, 0.7059], ["Sc", 0.3447, 0.0187, 0.7478], ["O", 0.3287, 0.4021, 0.7597], ["Al", 0.336, 0.988, 0.6792], ["O", 0.9913, 0.0152, 0.6547], ["Sc", 0.0741, 0.668, 0.7927], ["O", 0.6894, 0.3427, 0.965], ["O", 0.6917, 0.8382, 0.6556], ["Sc", 0.6544, 0.1911, 0.6946], ["O", 0.6782, 0.0157, 0.7013], ["Al", 0.0753, 0.7909, 0.7233], ["O", 0.4526, 0.1152, 0.7089], ["Al", 0.9684, 0.8582, 0.827], ["Al", 0.1767, 0.5548, 0.8439], ["Al", 0.6429, 0.6424, 0.9408], ["O", 0.1286, 0.8652, 0.8141], ["O", 0.1757, 0.8119, 0.7564], ["O", 0.5236, 0.6628, 0.8066], ["O", 0.3226, 0.1229, 0.7856], ["Al", 0.6942, 0.7281, 0.7894], ["O", 0.1965, 0.3352, 0.9609], ["O", 0.8602, 0.1782, 0.6556], ["Sc", 0.8641, 0.0021, 0.8703], ["Al", 0.8872, 0.2963, 0.8306], ["O", 0.9126, 0.5421, 0.7578], ["O", 0.749, 0.1633, 0.8588], ["O", 0.2952, 0.6448, 0.9638], ["Al", 0.1185, 0.0792, 0.6859], ["O", 0.7992, 0.9885, 0.9095], ["O", 0.2139, 0.9296, 0.8969], ["O", 0.0646, 0.3611, 0.8473], ["O", 0.0883, 0.162, 0.7697], ["Al", 0.8335, 0.5092, 0.9376], ["Sc", 0.2388, 0.3104, 0.8612], ["Al", 0.1417, 0.0192, 0.8773], ["Al", 0.3001, 0.4372, 0.6797], ["O", 0.4975, 0.0336, 0.6556], ["O", 0.4961, 0.4964, 0.9628], ["O", 0.3251, 0.656, 0.6537], ["O", 0.9686, 0.872, 0.8664], ["O", 0.8038, 0.6426, 0.9633], ["O", 0.4834, 0.8972, 0.8901], ["Sc", 0.5105, 0.862, 0.7282], ["Al", 0.4911, 0.5693, 0.74], ["O", 0.8207, 0.6436, 0.6545], ["O", 0.5208, 0.0275, 0.9624], ["O", 0.9085, 0.773, 0.7361], ["O", 0.5148, 0.0012, 0.762], ["O", 0.2144, 0.5954, 0.8044], ["Sc", 0.3842, 0.9601, 0.9241], ["Al", 0.3445, 0.3356, 0.943], ["O", 0.1754, 0.4953, 0.6943], ["O", 0.7006, 0.3496, 0.6565], ["O", 0.9839, 0.0067, 0.9626], ["O", 0.2564, 0.7116, 0.9125], ["Al", 0.151, 0.3003, 0.7396], ["O", 0.6463, 0.8645, 0.8497], ["Al", 0.8291, 0.9939, 0.947], ["O", 0.4664, 0.4908, 0.6527], ["Al", 0.0158, 0.3664, 0.6731], ["O", 0.0835, 0.1461, 0.8829], ["O", 0.1187, 0.6689, 0.856], ["O", 0.6239, 0.2869, 0.8], ["Al", 0.3088, 0.0257, 0.8212], ["O", 0.6454, 0.3587, 0.8674], ["O", 0.3466, 0.1867, 0.961], ["Al", 0.6807, 0.1953, 0.9444], ["Al", 0.9036, 0.3897, 0.7385], ["O", 0.8206, 0.1732, 0.7976], ["O", 0.6901, 0.5305, 0.9172], ["O", 0.9289, 0.0143, 0.7064], ["Al", 0.8085, 0.0054, 0.6764], ["O", 0.7859, 0.9052, 0.7696], ["O", 0.685, 0.8206, 0.9625], ["O", 0.2034, 0.8289, 0.6545], ["O", 0.9883, 0.516, 0.965], ["Al", 0.3441, 0.553, 0.7895], ["Al", 0.8598, 0.5186, 0.6776], ["Al", 0.7872, 0.5834, 0.7419], ["O", 0.724, 0.2525, 0.7426], ["Al", 0.5661, 0.9772, 0.8554], ["O", 0.196, 0.8318, 0.962], ["Al", 0.534, 0.6729, 0.8465], ["Al", 0.4143, 0.712, 0.8991], ["O", 0.3519, 0.6044, 0.8626], ["Sc", 0.6377, 0.6263, 0.6805], ["O", 0.899, 0.463, 0.8215], ["O", 0.649, 0.7573, 0.7174], ["O", 0.9986, 0.6412, 0.919], ["O", 0.3371, 0.8306, 0.7032], ["O", 0.7315, 0.522, 0.7053]]}, "definitions": "The barrier for holes is the channel's valence edge less the insulator's, and that for electrons is the insulator's conduction edge less the channel's. By our own rule, the glass's valence edge passes over one filled level for every 20 anions, which in oxides usually puts it 0.2 to 0.7 eV under the highest, and with nitrogen can put it further. Its conduction edge passes over up to as many empty levels that are spread over fewer than ten atoms.", "notes_on_the_results": {"known_limit": "Against 12 measured cases on GaN and SiC, ten of this method's conduction edges were within about 0.8 eV, as often high as low. MgO's was about 3 eV too low, and that of an oxide of Al and Ti 1.5 eV too high. So a change in the barrier for electrons between insulators was no better than predicting none. "}, "run_times": ["r²SCAN and HSE06 on the channel's crystal (8 atoms): 8 s on 16 vCPUs (Intel Xeon).", "melt, quench and vibrations of the glass with PET-MAD, 6 runs (125 atoms): 2,991 to 3,122 s each on 4 vCPUs (AMD EPYC).", "r²SCAN relaxation of the glass in the DFT code, 6 runs (125 atoms): 108 to 453 s each on 16 vCPUs (AMD EPYC, Intel Xeon).", "levels of the glass in the DFT code, once with HSE06 and twice with dielectric-dependent PBE0, 6 runs (125 atoms): 178 to 411 s each on 16 vCPUs (AMD EPYC, Intel Xeon).", "melt and quench of the insulator on the channel with PET-MAD, 10 runs (290 atoms): 702 to 3,995 s each on 16 vCPUs (AMD EPYC, Intel Xeon).", "r²SCAN relaxation of the stack in the DFT code, 10 runs (386 atoms): 147 to 350 s each on 16 vCPUs (AMD EPYC, Intel Xeon)."]}